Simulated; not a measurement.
{"formula": "HfMnCu4", "space_group": "F-43m", "property": "magnetic ground state among collinear orders", "method": {"name": "r²SCAN", "program": "dft", "known_error": "On metals of V to Ni other than oxides and halides in our tests, it told rightly whether a magnet has a net moment or is an antiferromagnet in 82 of 96, made strong magnets' net moments 14% too large on average, and gave moments to 13 of 22 that have no magnetic order. Its competing phases and elements may have used any of our builds. Put on one zero, their energies agreed within 0.13 meV per atom in nine of ten, but about one magnetic run in fifty ended in another state."}, "notes": ["The moments are spins alone, and a site's is that within a sphere whose radius is about 0.4 of its atom's shortest bond.", "The values with spin–orbit coupling rest on a further run, with no atom moved and the spins started along c. All the others leave it out.", "Moments that are too large can reverse the polarisation's sign, as they do in iron.", "In our tests r²SCAN made most magnetic metals' net moments too large, a few by over half. A weak moment can be several times too large, and even a large one may not be real."], "caution": "Some of these results are doubtful; see the notes after them.", "values": {"magnetic_order": "ferromagnetic", "kind_of_order_is_decided_in_this_method": false, "net_moment_μB_per_formula_unit": 4.01, "magnetisation_T": 0.57, "site_moments_μB": {"Hf": -0.11, "Mn": 4.07, "Cu": 0.03}, "spin_polarisation_at_fermi_level_percent": -12, "with_spin_orbit": {"sizes_of_spin_moments_μB": {"Mn": 4.08}, "net_spin_moment_μB_per_formula_unit": 4.12}, "without_it_on_the_same_k_points": {"sizes_of_spin_moments_μB": {"Mn": 4.08}, "net_spin_moment_μB_per_formula_unit": 4.11}, "list_of_orders": [{"order": "spins opposed in half of the Mn–Mn pairs at 4.87 Å and all at 6.89 Å", "energy_meV_per_magnetic_atom": -6.0}, {"order": "parallel spins", "energy_meV_per_magnetic_atom": 0}, {"order": "spins opposed in 7/12 of the Mn–Mn pairs at 4.87 Å and half at 6.89 Å", "energy_meV_per_magnetic_atom": 7.2}, {"order": "spins opposed in 2/3 of the Mn–Mn pairs at 4.87 Å and 1/3 at 6.89 Å", "energy_meV_per_magnetic_atom": 9.0}]}, "structure": {"cell": {"a": 6.893}, "sites": [["Hf", "4a", 0, 0, 0], ["Mn", "4c", 0.25, 0.25, 0.25], ["Cu", "16e", 0.6245, 0.6245, 0.6245]], "relaxed_in": "r²SCAN", "starting_structure": "a calculated one from the Alexandria database"}, "ground_state": {"method": "r²SCAN", "program": "dft", "energy_above_hull_meV_per_atom": 29}, "notes_on_the_results": {"notes": ["By their coarse meshes of k-points, the list's energies can be several meV off.", "The polarisation is averaged over about 0.1 eV, and is negative since it favours the minority spin.", "The magnetic order is undecided, since the lowest states are too close to rank with confidence. One of them has opposed spins and no net moment, and the values are for another.", "This is the lowest state found from five collinear starts. The list's distances and energies, per Mn, are from rougher runs with fewer k-points, on the structure relaxed from parallel spins. With the two compared states relaxed and with the full k-points, the best other state lies 1.0 meV per Mn higher. The list leaves out further states, from +32 up."]}}